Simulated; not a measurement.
{"step": "H2* → 2 H*", "covered_by": "N(CH3)2*, 5 in the cell, or 4.5 a nm²", "face": "Mo(110)", "about": "Part of a network of reactions for the thermal atomic layer deposition of Mo on itself. The slab was cut from the crystal at rev-vdW-DF2's lattice (a = 3.149 Å), and is 6.7 Å thick, with its lowest 50% of atoms held. In rev-vdW-DF2's tests of this slab with Cl, CO and an adatom, a finer k-mesh than the energies' moved an energy of adsorption by up to 0.03 eV (1.5%), a wider cell (where the site was the same) by 0.02 eV (0.8%), and more held layers by 0.02 eV (0.9%), where the percentages are of those energies' mean size. ", "method": "Plane-wave PAW DFT in our DFT code. rev-vdW-DF2 made the structures and vibrations, from starts that learned potentials proposed, and r²SCAN+rVV10, optB88-vdW and RPBE are single points on those structures. optB88-vdW is close kin to rev-vdW-DF2, so their agreement shows little. RPBE has no dispersion, so it binds large fragments too weakly, to the slab and to each other. A star marks what is adsorbed. Energies are electronic, with no zero-point energy unless they say so. PET-MAD ran with D3 dispersion. The slab is Mo64, with its lowest 32 atoms held, in a cell of 1.12 nm² by 22.5 Å, with a dipole correction. Its k-mesh is 2×2 shifted for structures and 3×3 for energies, which are extrapolated from a Gaussian smearing of 0.2 eV. Each energy had a search for lower electronic states. rev-vdW-DF2's also tested for a magnet, and the other methods have spin only where it found one. In a bond or a structure the slab's atoms are marked (s) and the layer's (l), and z is from the slab's highest atom under the layer alone. Atoms count as bonded within 1.22 times the sum of their covalent radii plus 0.1 Å, and hollows of different stacking aren't told apart. Wavenumbers are with the slab held still, so by the reduced mass the stretch of a bond to one of its atoms is too low, by up to about half where that atom is much the lighter. The layer is held still too, so the stretch of a heavy atom's bond to one of its light atoms can be several times too low. The layer's copies are spectators, and whatever the equation names is added to them. Every structure has that same count, which stay whole on the slab but are arranged anew, and its energy is taken against the layer alone, as its own search arranged it, which needn't be the lowest way. What is added can squeeze the spectators into the rest of a small cell, which can cost more than on a wide face at this coverage. Only a metal atom that is added, bare or in a complex, may bond to spectators, and not if one of its ligands is their like. Any other bond to one counts as another species, and so as another step. Whether such a layer would form, or last at a process's temperature, isn't tested here. Each reactant and product is at its lowest found, in a cell of its own with the whole layer. But H2* was sought by landing the free molecule, so a lower form may lie behind a barrier. A path may pass through such a form, and the values still count from the given one.", "the_layer_alone_in_rev-vdW-DF2": {"copies_by_their_bonds": {"N to 2 Mo": 3, "H to 1 Mo; N to 2 Mo": 2}}, "search": "The learned potential PET-MAD began 18 scans and 40 guesses with the bonds half made, tried tops in 64 further arrangements of the spectators, and refined the lowest. DFT tried 2 of its lowest paths, and a lower one may exist. Moves between sites, of the spectators too, are taken to be faster than the step.", "known_errors": ["Against 15 barriers of small molecules on Ru, Rh, Ir and NiAl, derived from measurements (three are those of functionals that match molecular beams, one of them RPBE), the mean absolute error was 0.41 eV (46% of the mean size) in rev-vdW-DF2, 0.50 (55%) in r²SCAN+rVV10, 0.35 (39%) in optB88-vdW and 0.16 (18%) in RPBE. On average rev-vdW-DF2 put the 7 from the gas 0.56 eV (77%) too low, the 5 splittings on the surface 0.29 eV (31%) too low and the 3 recombinations 0.28 eV (22%) too high. In rev-vdW-DF2, 29 differences between them of over 0.2 eV (0.87 on average) were 58% off, and 86% had the right sign. So rev-vdW-DF2 missed our pass mark (0.2 eV and 25%, with differences under 50% off and 85% right in sign). RPBE met it. Trends between faces are barely tested. No measured case had a halogen, a precursor or a large ligand, or was on Mo or a silicide.", "That check is of clean faces. Among spectators only two values were checked, water's binding among O on Ru and CO's barrier to burning among O on Rh (with 0.44 of a layer, against the measured 0.5), and the mean absolute error was 0.18 eV (20% of the mean size) in rev-vdW-DF2, 0.33 (37%) in r²SCAN+rVV10, 0.18 (21%) in optB88-vdW and 0.27 (30%) in RPBE. These are too few for a pass.", "A lower arrangement may exist. A fragment that is no step's reactant has seldom had such a start.", "Of 161 random states and tops on covered faces, a search twice as long from another seed found one lower by over 0.1 eV for 29 (18%), by 1.12 eV at most, and only a higher one for 25. It found one for 1 of the 2 that had none.", "In 14 random cases with no spin in the narrower cells, VASP's r²SCAN+rVV10 gave the saddles' heights over their two ends within 0.008 eV of this program's on average (1.0% of their mean size), and 0.04 eV at worst."], "outcome": "On the lowest proposed path DFT found no saddle, and its start relaxed straight to the products. The top is no stationary point: DFT relaxed it with its reacting coordinates held where PET-MAD's path was highest, and with springs on any other bond within the adsorbate that was about to part.", "top_above_the_reactants_eV": {"covered": {"rev-vdW-DF2": 0.04, "r²SCAN+rVV10": -0.11, "optB88-vdW": 0.11, "RPBE": 0.28, "range": "0.39 eV, 289% of their mean size (0.22 eV without RPBE)"}, "clean": {"rev-vdW-DF2": 0.07, "r²SCAN+rVV10": 0.05, "optB88-vdW": 0.09, "RPBE": 0.07}}, "top_above_the_free_molecule_eV": {"covered": {"rev-vdW-DF2": -0.02, "r²SCAN+rVV10": -0.16, "optB88-vdW": 0.02, "RPBE": 0.31, "range": "0.47 eV, 369% of their mean size (0.18 eV without RPBE)", "signs": "differ, but only by RPBE's"}, "clean": {"rev-vdW-DF2": -0.33, "r²SCAN+rVV10": -0.45, "optB88-vdW": -0.27, "RPBE": -0.14}}, "top_above_the_products_eV": {"covered": {"rev-vdW-DF2": 1.4, "r²SCAN+rVV10": 1.51, "optB88-vdW": 1.36, "RPBE": 1.37, "range": "0.15 eV, 11% of their mean size (0.15 eV without RPBE)"}, "clean": {"rev-vdW-DF2": 1.08, "r²SCAN+rVV10": 1.18, "optB88-vdW": 1.08, "RPBE": 1.02}}, "reaction_energy_eV": {"covered": {"rev-vdW-DF2": -1.36, "r²SCAN+rVV10": -1.62, "optB88-vdW": -1.25, "RPBE": -1.08, "range": "0.54 eV, 41% of their mean size (0.37 eV without RPBE)", "signs": "agree"}, "clean": {"rev-vdW-DF2": -1.01, "r²SCAN+rVV10": -1.13, "optB88-vdW": -0.99, "RPBE": -0.95}}, "rates": {"about": "By transition-state theory, at kT/h over the highest in free energy of the top and the two sides, with no tunnelling, diffusion or count of equivalent paths. Where two fragments meet, a constant is per site, and is to be multiplied by both coverages. The adsorbate's atoms vibrate harmonically on a rigid slab, with imaginary modes and those under 50 cm⁻¹ raised to that, which understates the entropy of what is loosely bound. They leave out the layer's own vibrations and the entropy of its arrangements.", "°C": [200, 300, 400], "forward": {"rev-vdW-DF2_zero_point_change_to_the_top_eV": -0.03, "rev-vdW-DF2_prefactor_over_the_top_at_300_°C_per_s": "2.8e+10", "log10_rate_constant_per_s": {"rev-vdW-DF2": [10.5, 10.4, 10.3], "r²SCAN+rVV10": [12.1, 11.7, 11.4], "optB88-vdW": [9.8, 9.8, 9.8], "RPBE": [7.9, 8.2, 8.5], "range": [4.2, 3.5, 2.9], "range_without_RPBE": [2.3, 1.9, 1.6]}}, "backward": {"rev-vdW-DF2_zero_point_change_to_the_top_eV": -0.1, "rev-vdW-DF2_prefactor_over_the_top_at_300_°C_per_s": "3.3e+13", "log10_rate_constant_per_s": {"rev-vdW-DF2": [-0.5, 2.1, 3.9], "r²SCAN+rVV10": [-1.6, 1.1, 3.1], "optB88-vdW": [0.0, 2.5, 4.2], "RPBE": [-0.1, 2.4, 4.1], "range": [1.6, 1.4, 1.1], "range_without_RPBE": [1.6, 1.4, 1.1]}}, "from_the_gas": {"about": "Of an ideal gas that is trapped at every collision, and then either leaves or takes this step, on 15 sites a nm². It assumes a free way to where the path begins, which may be a ready hole in the layer, so the real chance may be orders of magnitude lower.", "collisions_per_site_and_s_at_10_Pa": [57000.0, 52000.0, 48000.0], "log10_chance_per_collision_if_the_way_in_is_free": {"rev-vdW-DF2": [-1.0, -1.1, -1.1], "r²SCAN+rVV10": [-0.1, -0.2, -0.3], "optB88-vdW": [-1.4, -1.4, -1.4], "RPBE": [-4.4, -3.9, -3.5], "range": [4.3, 3.7, 3.2], "range_without_RPBE": [1.3, 1.2, 1.1]}}}, "in_rev-vdW-DF2": {"apart": {"H2*": "it lies clear of the slab", "H*": "H to 3 Mo"}, "along_the_path": {"top": {"eV_against_the_top_on_the_structures_mesh": 0.0, "parting_H1–H2_Å": 1.07, "bonded": "H to 1 Mo (×2)"}, "after": {"eV_against_the_top_on_the_structures_mesh": -1.07, "parting_H1–H2_Å": 3.05, "bonded": "H to 3 Mo (×2)"}}, "at_the_top": {"bonds_to_the_slab_Å": {"H1–Mo(s)": [1.82], "H2–Mo(s)": [1.83]}, "bader_charge_e": -0.39, "bader_charges_e": {"H1": -0.2, "H2": -0.18}, "work_function_eV": {"the_layer_alone": 3.08, "with_it": 3.1}, "wavenumbers_cm-1": "717i 292 342 437 1552 1636", "to_the_nearest_spectators_Å": ["H1–H(l) 2.51", "H1–H(l) 2.52", "H1–H(l) 2.80"], "structure_Å": "H1 0.00 0.00 1.57; H2 1.04 0.02 1.30; Mo(s) 0.05 0.01 -0.25; H(l) -0.28 2.49 1.64; H(l) 0.20 -2.51 1.59; H(l) -2.30 -0.60 3.05"}}, "notes": ["H2* is bound differently on the clean face (H to 1 Mo (×2)), so the two faces' values are of unlike states.", "Where a top lies below the reactants or the products, the barrier is only the rise to the higher of those."], "doubts": ["The barrier to getting through the layer from the gas has no estimate here, and may be what limits this step.", "Some of these results are doubtful; see the notes after them."], "notes_on_the_results": {"doubts": ["On PET-MAD 13 of 56 starts of H2* broke up, so it may split where it reaches the slab, as most of those starts put it in a ready hole in the layer. Its state is only the lowest that stayed whole.", "On PET-MAD 17 of 40 starts of H2* on the clean face broke up, so it may split as it lands. Its state is only the lowest that stayed whole."]}, "run_times": ["a search for a fragment's layers with the learned potential PET-MAD (136 atoms): 2,316 s on 16 vCPUs (AMD EPYC).", "anneals by molecular dynamics, and relaxations with a learned potential, and not DFT (109 atoms): 113 s on one shared H100.", "relaxations with a learned potential, and not DFT (109 atoms): 2 s on one shared H100.", "rev-vdW-DF2 relaxation of a slab in our DFT code, 5 runs (109 atoms): 74 to 271 s each on 16 vCPUs (AMD EPYC, Intel Xeon).", "rev-vdW-DF2 single point on a slab in our DFT code, with a search for lower electronic states, 4 runs (109 to 111 atoms): 26 to 389 s each on 16 vCPUs (AMD EPYC).", "a search for a fragment's poses with the learned potential PET-MAD (66 atoms): 113 s on 16 vCPUs (AMD EPYC).", "a search for a step's saddles with the learned potential PET-MAD, 2 runs (66 to 111 atoms): 154 to 1,907 s each on 16 vCPUs (AMD EPYC).", "a search for a fragment's poses among spectators with the learned potential PET-MAD (111 atoms): 825 s on 16 vCPUs (AMD EPYC).", "rev-vdW-DF2 search for a saddle and its ends in our DFT code, with the learned potential PET-MAD choosing the steps (111 atoms): 1,086 s on 16 vCPUs (AMD EPYC).", "r²SCAN+rVV10 single point on a slab in our DFT code, with a search for lower electronic states, 2 runs (109 to 111 atoms): 138 to 159 s each on 16 vCPUs (AMD EPYC).", "optB88-vdW single point on a slab in our DFT code, with a search for lower electronic states, 2 runs (109 to 111 atoms): 46 to 205 s each on 16 vCPUs (AMD EPYC, Intel Xeon).", "RPBE single point on a slab in our DFT code, with a search for lower electronic states, 2 runs (109 to 111 atoms): 58 to 85 s each on 16 vCPUs (AMD EPYC, Intel Xeon).", "rev-vdW-DF2 force constants of an adsorbate by finite differences in our DFT code (111 atoms): 182 s on 16 vCPUs (AMD EPYC)."]}